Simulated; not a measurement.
{"material": "amorphous Ta₀.₇Al₀.₃O₂.₂ on GaN", "family": "amorphous insulators on GaN and silicon carbide", "design": {"channel": "GaN", "host": "Ta", "guest": "Al", "share": 0.3, "nitrogen": 0}, "what": "one cell of amorphous Ta₀.₇Al₀.₃O₂.₂", "formula": "Al9Ta21O66", "method": "Quenched from the melt with the learned potential PET-MAD, which also gave the vibrations, and relaxed with its cell in r²SCAN (our DFT code). The gap with vibrations is from one snapshot, so its difference from the gap at rest is noisy. A gap is at Γ. It passes over one filled level for every 20 anions, and up to as many empty ones that are spread over fewer than ten atoms. The optical permittivity is from r²SCAN in VASP.", "check_against_measurements": {"summary": "Barriers for holes were compared with 18 photoemission values from three groups, mostly of simple oxides on GaN. A change of insulator within one group's values was 0.63 eV off, against 1.03 eV for predicting no change, but among the metal oxides alone it was hardly better than predicting no change. Barriers for electrons failed the same check (1.6 eV off, no better than no change), and oxynitrides, the interface's own dipole and the other properties are unchecked.", "properties": {"barrier for holes": {"bar": "missed, with an error in a change of 0.63 eV, where 0.5 was allowed and predicting no change gives 1.03", "least_change_taken_as_resolved": "0.65 eV"}}, "failed": {"barrier for electrons": "an error in a change of 1.63 eV, against a bar of 0.50 and 1.60 for predicting no change"}}, "known_limit": "Against 12 measured cases on GaN and SiC, ten of this method's conduction edges were within about 0.8 eV, as often high as low. MgO's was about 3 eV too low, and that of an oxide of Al and Ti 1.5 eV too high. So a change in the barrier for electrons between insulators was no better than predicting none.", "caveats": ["By our own rule, a cell is partly crystallised if its cations' strongest Bragg peak is over half a perfect crystal's. Glassy ones have 0.15 to 0.4 of it, and some lie between.", "The hybrid's gaps of these glasses can miss those of real films by about 2 eV either way. Silica's is 9.9 eV against a measured 8.9 (Afanas'ev and Stesmans, 2000), and MgO's barriers on GaN are 2.3 eV for holes and 0.1 for electrons, against a measured 1.2 and 2.8 (Supardan and colleagues, 2019)."], "quench_ps": 13.8, "partly_crystallised": false, "density_g_cm3": 5.879, "optical_permittivity_zz": 3.336, "gap_ev": {"r2scan": 3.984, "hse06": 5.103, "dielectric_dependent_pbe0": 6.354, "dielectric_dependent_pbe0_with_vibrations": 6.292}, "cations": {"Al": {"anions_around": 4.333, "median_bond_angstrom": 1.782}, "Ta": {"anions_around": 5.476, "median_bond_angstrom": 1.941}}, "largest_force_left_ev_angstrom": 0.038, "structure_from_learned_potential": {"lattice_angstrom": [[11.274, 0.0, 0.0], [0.0, 11.274, 0.0], [0.0, 0.0, 11.274]], "sites_fractional": [["Al", 0.2761, 0.666, 0.5548], ["O", 0.1742, 0.5385, 0.53], ["O", 0.6155, 0.0141, 0.458], ["O", 0.5133, 0.9429, 0.1853], ["Ta", 0.3208, 0.6222, 0.2915], ["Ta", 0.7241, 0.4141, 0.8714], ["Ta", 0.5333, 0.879, 0.5233], ["Ta", 0.7708, 0.1264, 0.4321], ["O", 0.7364, 0.0897, 0.0429], ["O", 0.2862, 0.1073, 0.7034], ["O", 0.1351, 0.7076, 0.6497], ["Ta", 0.6393, 0.8941, 0.791], ["O", 0.5061, 0.1897, 0.6144], ["O", 0.9681, 0.4601, 0.1839], ["O", 0.6204, 0.2195, 0.3833], ["Ta", 0.7823, 0.736, 0.0162], ["Ta", 0.484, 0.1586, 0.4482], ["O", 0.6868, 0.474, 0.4437], ["Al", 0.1283, 0.3455, 0.8806], ["O", 0.4809, 0.1524, 0.0726], ["O", 0.3835, 0.5827, 0.4632], ["O", 0.3413, 0.3706, 0.6603], ["O", 0.8486, 0.8646, 0.1252], ["O", 0.0169, 0.8905, 0.34], ["O", 0.1183, 0.9248, 0.9794], ["Al", 0.8173, 0.8516, 0.5222], ["O", 0.1594, 0.082, 0.3892], ["O", 0.5675, 0.7456, 0.4156], ["Ta", 0.7909, 0.3851, 0.5416], ["Al", 0.6387, 0.176, 0.7108], ["Al", 0.8357, 0.0241, 0.1421], ["O", 0.1599, 0.2909, 0.2389], ["O", 0.3748, 0.288, 0.4372], ["O", 0.7981, 0.0705, 0.2835], ["Al", 0.5137, 0.8629, 0.0507], ["Al", 0.1155, 0.4191, 0.1672], ["O", 0.3579, 0.8993, 0.0303], ["Ta", 0.3122, 0.9464, 0.6519], ["O", 0.9517, 0.6667, 0.9684], ["O", 0.5575, 0.5761, 0.6029], ["Ta", 0.0146, 0.6245, 0.5437], ["O", 0.282, 0.2946, 0.8828], ["O", 0.1475, 0.302, 0.506], ["O", 0.3837, 0.7894, 0.5721], ["O", 0.4017, 0.9998, 0.49], ["O", 0.8448, 0.005, 0.5174], ["Ta", 0.552, 0.5819, 0.4274], ["O", 0.9094, 0.7441, 0.5869], ["O", 0.3347, 0.7151, 0.1593], ["O", 0.8614, 0.2744, 0.4326], ["O", 0.1111, 0.4132, 0.7457], ["O", 0.5136, 0.1854, 0.8328], ["Ta", 0.2214, 0.234, 0.3788], ["O", 0.4835, 0.557, 0.2764], ["Ta", 0.9256, 0.7535, 0.2643], ["Ta", 0.6175, 0.1841, 0.9826], ["O", 0.6786, 0.8351, 0.6066], ["O", 0.5687, 0.9492, 0.9292], ["O", 0.2432, 0.1209, 0.0804], ["O", 0.8436, 0.6431, 0.1639], ["O", 0.2167, 0.5132, 0.2397], ["O", 0.6994, 0.0361, 0.742], ["O", 0.7536, 0.5626, 0.972], ["O", 0.9767, 0.0851, 0.1214], ["O", 0.9286, 0.4831, 0.56], ["Ta", 0.491, 0.5928, 0.7492], ["O", 0.2495, 0.9281, 0.2274], ["Ta", 0.9277, 0.517, 0.0322], ["Al", 0.1907, 0.4065, 0.6159], ["Ta", 0.2076, 0.8018, 0.0645], ["O", 0.7135, 0.2466, 0.834], ["Ta", 0.0987, 0.0863, 0.0148], ["O", 0.6515, 0.3383, 0.0219], ["O", 0.1844, 0.9199, 0.5487], ["O", 0.4926, 0.9381, 0.6871], ["Ta", 0.3699, 0.2414, 0.758], ["O", 0.3746, 0.1254, 0.301], ["O", 0.2045, 0.6945, 0.9399], ["Ta", 0.3817, 0.0407, 0.1569], ["O", 0.0666, 0.2006, 0.9025], ["O", 0.0993, 0.4367, 0.009], ["O", 0.0834, 0.7524, 0.1655], ["O", 0.3251, 0.6177, 0.7243], ["O", 0.7725, 0.819, 0.8695], ["O", 0.7304, 0.232, 0.5953], ["Al", 0.2119, 0.7139, 0.787], ["O", 0.5493, 0.7311, 0.8064], ["O", 0.8866, 0.3955, 0.9207], ["Ta", 0.1708, 0.9132, 0.3763], ["O", 0.7514, 0.4367, 0.7049], ["O", 0.8094, 0.7958, 0.3733], ["O", 0.0007, 0.6499, 0.3811], ["O", 0.2642, 0.8605, 0.7797], ["O", 0.2375, 0.7395, 0.3957], ["O", 0.6237, 0.7531, 0.0579], ["O", 0.5533, 0.4711, 0.8412]]}, "structure_after_r2scan": {"lattice_angstrom": [[11.349, 0.213, -0.058], [0.213, 11.358, -0.017], [-0.058, -0.017, 11.177]], "sites_fractional": [["Al", 0.2792, 0.6642, 0.5519], ["O", 0.1781, 0.5379, 0.5274], ["O", 0.6144, 0.0075, 0.4559], ["O", 0.5107, 0.9451, 0.1819], ["Ta", 0.3259, 0.6174, 0.2873], ["Ta", 0.724, 0.4133, 0.882], ["Ta", 0.5366, 0.8756, 0.5206], ["Ta", 0.7689, 0.1282, 0.4374], ["O", 0.7256, 0.0913, 0.0501], ["O", 0.2854, 0.1012, 0.7011], ["O", 0.1393, 0.7073, 0.6481], ["Ta", 0.6402, 0.8987, 0.7909], ["O", 0.5024, 0.1824, 0.6138], ["O", 0.9803, 0.469, 0.1894], ["O", 0.6143, 0.2111, 0.3832], ["Ta", 0.7833, 0.7385, 0.0171], ["Ta", 0.4801, 0.1503, 0.4465], ["O", 0.6908, 0.4688, 0.4472], ["Al", 0.1238, 0.3436, 0.8753], ["O", 0.4712, 0.1565, 0.0716], ["O", 0.3886, 0.5781, 0.4629], ["O", 0.3339, 0.3632, 0.6573], ["O", 0.8473, 0.8684, 0.1255], ["O", 0.0178, 0.8948, 0.3408], ["O", 0.1178, 0.9263, 0.9731], ["Al", 0.8186, 0.854, 0.5263], ["O", 0.1587, 0.0795, 0.389], ["O", 0.5717, 0.7404, 0.4145], ["Ta", 0.7961, 0.3851, 0.5504], ["Al", 0.635, 0.1807, 0.7134], ["Al", 0.8337, 0.0272, 0.1435], ["O", 0.1597, 0.2879, 0.234], ["O", 0.368, 0.2805, 0.4376], ["O", 0.8036, 0.0724, 0.2886], ["Al", 0.5137, 0.8656, 0.0463], ["Al", 0.1237, 0.4195, 0.1639], ["O", 0.357, 0.8991, 0.0265], ["Ta", 0.3143, 0.9397, 0.6514], ["O", 0.9508, 0.6629, 0.9651], ["O", 0.5651, 0.5805, 0.6056], ["Ta", 0.017, 0.624, 0.5451], ["O", 0.2751, 0.2876, 0.8796], ["O", 0.1409, 0.303, 0.5017], ["O", 0.3882, 0.7849, 0.5733], ["O", 0.4015, 0.993, 0.486], ["O", 0.8406, 0.0062, 0.5262], ["Ta", 0.5558, 0.5787, 0.4288], ["O", 0.9133, 0.7461, 0.5904], ["O", 0.3348, 0.7137, 0.1572], ["O", 0.8634, 0.2681, 0.4433], ["O", 0.1058, 0.4152, 0.7409], ["O", 0.5114, 0.1928, 0.8333], ["Ta", 0.2173, 0.2297, 0.377], ["O", 0.4889, 0.5549, 0.2746], ["Ta", 0.9294, 0.7606, 0.2653], ["Ta", 0.6096, 0.1911, 0.988], ["O", 0.6822, 0.8348, 0.6088], ["O", 0.5649, 0.9539, 0.9276], ["O", 0.2333, 0.1185, 0.0755], ["O", 0.85, 0.6491, 0.1654], ["O", 0.2293, 0.5069, 0.2321], ["O", 0.6953, 0.0393, 0.7424], ["O", 0.7553, 0.565, 0.9777], ["O", 0.9692, 0.0873, 0.1116], ["O", 0.9288, 0.4873, 0.5572], ["Ta", 0.4968, 0.6029, 0.7515], ["O", 0.2494, 0.9278, 0.2238], ["Ta", 0.9292, 0.5187, 0.0367], ["Al", 0.1865, 0.405, 0.6114], ["Ta", 0.2077, 0.8045, 0.0634], ["O", 0.7086, 0.2483, 0.8406], ["Ta", 0.0912, 0.0871, 0.006], ["O", 0.6449, 0.3422, 0.0301], ["O", 0.1875, 0.9164, 0.5469], ["O", 0.4937, 0.9361, 0.6845], ["Ta", 0.3643, 0.2349, 0.7545], ["O", 0.3692, 0.1212, 0.2992], ["O", 0.2048, 0.6947, 0.94], ["Ta", 0.3766, 0.0415, 0.1513], ["O", 0.0616, 0.2018, 0.8921], ["O", 0.099, 0.4348, 0.0055], ["O", 0.0844, 0.7599, 0.1638], ["O", 0.3307, 0.6163, 0.7261], ["O", 0.7747, 0.822, 0.8702], ["O", 0.7213, 0.2387, 0.5979], ["Al", 0.2155, 0.7133, 0.7865], ["O", 0.5521, 0.7393, 0.8089], ["O", 0.883, 0.3888, 0.937], ["Ta", 0.1722, 0.9116, 0.3736], ["O", 0.7599, 0.4352, 0.7151], ["O", 0.8137, 0.8037, 0.3749], ["O", 0.0049, 0.6544, 0.3819], ["O", 0.2687, 0.8562, 0.78], ["O", 0.2415, 0.7366, 0.3934], ["O", 0.6254, 0.7562, 0.0569], ["O", 0.5588, 0.4818, 0.8455]]}, "run_times": ["r²SCAN and HSE06 on the channel's crystal in our DFT code (4 atoms): 11 s on 16 vCPUs (Intel Xeon).", "melt, quench and vibrations of the glass with PET-MAD, 6 runs (96 atoms): 1,826 to 2,094 s each on 4 vCPUs (AMD EPYC).", "r²SCAN relaxation of the glass in our DFT code, 6 runs (96 atoms): 164 to 780 s each on 16 vCPUs (AMD EPYC).", "levels of the glass in our DFT code, once with HSE06 and twice with dielectric-dependent PBE0, 6 runs (96 atoms): 174 to 640 s each on 16 vCPUs (AMD EPYC, Intel Xeon).", "melt and quench of the insulator on the channel with PET-MAD, 10 runs (286 atoms): 1,157 to 2,018 s each on 16 vCPUs (AMD EPYC).", "r²SCAN relaxation of the stack in our DFT code, 10 runs (376 atoms): 320 to 786 s each on 16 vCPUs (AMD EPYC, Intel Xeon)."]}